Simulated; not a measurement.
{"series": "SiH3SiH*, on the clean faces of conductors", "what_changes": "the face", "about": "These values are gathered from the members' own records, and the series may have further members that aren't given here. A pair of members is compared in the methods that have both. The methods disagree on it if two put it in opposite orders, each by more than any stated margin, and it's otherwise too close to tell if one is within that margin. Signs are counted likewise. A percentage is null where the mean size is within the margin. Agreement between methods doesn't show that they're right.", "quantities": [{"quantity": "the energy of 2 SiH4(g) → SiH3SiH* + 2 H2(g), in eV", "methods_and_checks": ["Plane-wave PAW DFT. rev-vdW-DF2 made the structures and vibrations, from starts that learned potentials proposed, and r²SCAN+rVV10, optB88-vdW and RPBE are single points on those structures. optB88-vdW is close kin to rev-vdW-DF2, so their agreement shows little, and RPBE has no dispersion, so it binds large fragments too weakly. A star marks what is adsorbed. Each fragment is alone in its cell on a clean face, where a film that grows is crowded and rough. Energies are electronic, with no zero-point energy unless they say so. Against 9 binding energies of H, O and small molecules on Ru, Rh and Ir, derived from measurements, the mean absolute error was 0.33 eV (29% of the mean size) in rev-vdW-DF2, 0.49 (43%) in r²SCAN+rVV10, 0.33 (29%) in optB88-vdW and 0.29 (25%) in RPBE. In rev-vdW-DF2, all of them were too strong. RPBE's error is mostly that of NH₃ and two alkanes, which it binds too weakly or not at all. In rev-vdW-DF2, 7 differences between them of over 0.2 eV (0.61 on average) were 25% off, and 100% had the right sign. So rev-vdW-DF2 missed our pass mark (0.2 eV and 25%, with differences under 50% off and 85% right in sign). Trends between faces are barely tested. No measured case had a halogen, a precursor or a large ligand, or was on Mo or a compound."], "members": [{"member": "C49-TiSi₂(021)", "rev-vdW-DF2": -0.99, "r²SCAN+rVV10": -0.99, "optB88-vdW": -0.7, "RPBE": -0.1}, {"member": "C54-TiSi₂(111)", "rev-vdW-DF2": -0.48, "r²SCAN+rVV10": -0.45, "optB88-vdW": -0.4, "RPBE": 0.07}, {"member": "C54-TiSi₂(131)", "rev-vdW-DF2": -1.84, "r²SCAN+rVV10": -1.89, "optB88-vdW": -1.53, "RPBE": -0.91}, {"member": "CoSi(100)", "rev-vdW-DF2": -1.91, "r²SCAN+rVV10": -2.14, "optB88-vdW": -1.63, "RPBE": -1.11}, {"member": "CoSi₂(110)", "note": "In DFT 1 of its 4 starts didn't stay whole, and the lowest of those became SiH2SiH* + H*, so this minimum may be a high and short-lived one, whose energy is no guide to how strongly the face binds it.", "rev-vdW-DF2": -1.65, "r²SCAN+rVV10": -1.93, "optB88-vdW": -1.44, "RPBE": -0.92}, {"member": "CoSi₂(111)", "rev-vdW-DF2": -0.91, "r²SCAN+rVV10": -1.07, "optB88-vdW": -0.81, "RPBE": -0.35}, {"member": "CsCl-type RuSi(110)", "note": "It is 0.37 eV higher in rev-vdW-DF2 in the lowest pose found with no bond past the usual limit.", "rev-vdW-DF2": -1.94, "r²SCAN+rVV10": -2.11, "optB88-vdW": -1.64, "RPBE": -0.99}, {"member": "HfSi(210)", "rev-vdW-DF2": -1.31, "r²SCAN+rVV10": -1.33, "optB88-vdW": -1.13, "RPBE": -0.45}, {"member": "IrSi(011)", "note": "In DFT 1 of its 6 starts didn't stay whole, and the lowest of those became SiH2SiH* + H*, so this minimum may be a high and short-lived one, whose energy is no guide to how strongly the face binds it.", "rev-vdW-DF2": -1.48, "r²SCAN+rVV10": -1.62, "optB88-vdW": -1.37, "RPBE": -0.77}, {"member": "MnP-type RhSi(011)", "note": "In DFT 1 of its 5 starts didn't stay whole, and the lowest of those became SiH2SiH* + H*, so this minimum may be a high and short-lived one, whose energy is no guide to how strongly the face binds it.", "rev-vdW-DF2": -1.37, "r²SCAN+rVV10": -1.44, "optB88-vdW": -1.15, "RPBE": -0.54}, {"member": "Mo₃Si(110)", "rev-vdW-DF2": -1.75, "r²SCAN+rVV10": -1.81, "optB88-vdW": -1.5, "RPBE": -1.01}, {"member": "NbSi₂(10-12)", "rev-vdW-DF2": -1.33, "r²SCAN+rVV10": -1.41, "optB88-vdW": -0.97, "RPBE": -0.51}, {"member": "NiSi(010)", "rev-vdW-DF2": -1.66, "r²SCAN+rVV10": -1.94, "optB88-vdW": -1.44, "RPBE": -0.88}, {"member": "NiSi(111)", "note": "In DFT 1 of its 5 starts didn't stay whole, and the lowest of those became SiH3Si* + H*, so this minimum may be a high and short-lived one, whose energy is no guide to how strongly the face binds it.", "rev-vdW-DF2": -0.86, "r²SCAN+rVV10": -0.92, "optB88-vdW": -0.83, "RPBE": -0.31}, {"member": "NiSi₂(111)", "rev-vdW-DF2": -0.5, "r²SCAN+rVV10": -0.54, "optB88-vdW": -0.44, "RPBE": 0.05}, {"member": "PtSi(011)", "rev-vdW-DF2": -0.71, "r²SCAN+rVV10": -0.71, "optB88-vdW": -0.64, "RPBE": 0.01}, {"member": "ScSi(010)", "rev-vdW-DF2": -1.46, "r²SCAN+rVV10": -1.47, "optB88-vdW": -1.38, "RPBE": -0.67}, {"member": "TaSi₂(10-12)", "rev-vdW-DF2": -1.33, "r²SCAN+rVV10": -1.47, "optB88-vdW": -0.96, "RPBE": -0.5}, {"member": "TiSi(210)", "rev-vdW-DF2": -1.25, "r²SCAN+rVV10": -1.24, "optB88-vdW": -1.05, "RPBE": -0.36}, {"member": "ZrSi₂(021)", "note": "It is 0.14 eV higher in rev-vdW-DF2 in the lowest pose found with no bond past the usual limit. In DFT 1 of its 7 starts didn't stay whole, and the lowest of those became SiH3* + SiH*, so this minimum may be a high and short-lived one, whose energy is no guide to how strongly the face binds it.", "rev-vdW-DF2": -1.23, "r²SCAN+rVV10": -1.24, "optB88-vdW": -1.05, "RPBE": -0.36}, {"member": "hexagonal MoSi₂(10-11)", "note": "It moves an atom of the slab by 1.26 Å, so it doesn't simply lie on the face as that was cut. In DFT 2 of its 5 starts didn't stay whole, and the lowest of those became SiH2SiH* + H*, so this minimum may be a high and short-lived one, whose energy is no guide to how strongly the face binds it.", "rev-vdW-DF2": -1.24, "r²SCAN+rVV10": -1.49, "optB88-vdW": -0.91, "RPBE": -0.31}, {"member": "tetragonal MoSi₂(110)", "rev-vdW-DF2": -1.89, "r²SCAN+rVV10": -1.95, "optB88-vdW": -1.62, "RPBE": -1.02}, {"member": "tetragonal MoSi₂(112)", "rev-vdW-DF2": -0.78, "r²SCAN+rVV10": -0.84, "optB88-vdW": -0.72, "RPBE": -0.17}, {"member": "tetragonal WSi₂(112)", "rev-vdW-DF2": -0.84, "r²SCAN+rVV10": -0.91, "optB88-vdW": -0.76, "RPBE": -0.22}, {"member": "δ-Ni₂Si(100)", "rev-vdW-DF2": -2.32, "r²SCAN+rVV10": -2.69, "optB88-vdW": -1.85, "RPBE": -1.49}], "agreement": {"margin": 0.05, "all methods but RPBE": {"on_each_member's_sign": {"agree": 25, "disagree": 0}, "on_each_pair's_order": {"agree": 258, "disagree": 15, "too_close_to_tell": 27}}, "all methods": {"on_each_member's_sign": {"agree": 22, "disagree": 1, "too_close_to_tell": 2}, "on_each_pair's_order": {"agree": 249, "disagree": 17, "too_close_to_tell": 34}}, "r²SCAN+rVV10 against rev-vdW-DF2": {"on_each_member's_sign": {"agree": 25, "disagree": 0}, "on_each_pair's_order": {"agree": 269, "disagree": 5, "too_close_to_tell": 26}, "mean_difference": -0.103, "mean_absolute_difference_as_percent_of_the_mean_size": 8.0, "mean_absolute_difference_in_changes_between_members_as_percent_of_their_mean_size": 21.1}, "optB88-vdW against rev-vdW-DF2": {"on_each_member's_sign": {"agree": 25, "disagree": 0}, "on_each_pair's_order": {"agree": 270, "disagree": 7, "too_close_to_tell": 23}, "mean_difference": 0.204, "mean_absolute_difference_as_percent_of_the_mean_size": 15.5, "mean_absolute_difference_in_changes_between_members_as_percent_of_their_mean_size": 24.5}, "RPBE against rev-vdW-DF2": {"on_each_member's_sign": {"agree": 22, "disagree": 1, "too_close_to_tell": 2}, "on_each_pair's_order": {"agree": 266, "disagree": 5, "too_close_to_tell": 29}, "mean_difference": 0.768, "mean_absolute_difference_as_percent_of_the_mean_size": 58.2, "mean_absolute_difference_in_changes_between_members_as_percent_of_their_mean_size": 26.5}}}]}